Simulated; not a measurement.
{"step": "Mo(CH2CHCH2)4* → Mo(CH2CHCH2)3* + CH2CHCH2*", "covered_by": "CO*, 16 in the cell, or 9.1 a nm²", "face": "Mo(110)", "about": "Part of a network of reactions for the thermal atomic layer deposition of Mo on itself. The slab was cut from the crystal at rev-vdW-DF2's lattice (a = 3.149 Å), and is 6.7 Å thick, with its lowest 50% of atoms held. In rev-vdW-DF2's tests of this slab with Cl, CO and an adatom, a finer k-mesh than the energies' moved an energy of adsorption by up to 0.03 eV (1.5%), a wider cell (where the site was the same) by 0.02 eV (0.8%), and more held layers by 0.02 eV (0.9%), where the percentages are of those energies' mean size. ", "method": "Plane-wave PAW DFT in our DFT code. rev-vdW-DF2 made the structures and vibrations, from starts that learned potentials proposed, and r²SCAN+rVV10, optB88-vdW and RPBE are single points on those structures. optB88-vdW is close kin to rev-vdW-DF2, so their agreement shows little. RPBE has no dispersion, so it binds large fragments too weakly, to the slab and to each other. A star marks what is adsorbed. Energies are electronic, with no zero-point energy unless they say so. PET-MAD ran with D3 dispersion. The slab is Mo100, with its lowest 50 atoms held, in a cell of 1.75 nm² by 30 Å, with a dipole correction. Its k-mesh is 2×2 shifted for structures and 3×3 for energies, which are extrapolated from a Gaussian smearing of 0.2 eV. Each energy had a search for lower electronic states. rev-vdW-DF2's also tested for a magnet, and the other methods have spin only where it found one. In a bond or a structure the slab's atoms are marked (s) and the layer's (l), and z is from the slab's highest atom under the layer alone. Atoms count as bonded within 1.22 times the sum of their covalent radii plus 0.1 Å, and hollows of different stacking aren't told apart. Wavenumbers are with the slab held still, so by the reduced mass the stretch of a bond to one of its atoms is too low, by up to about half where that atom is much the lighter. The layer is held still too, so the stretch of a heavy atom's bond to one of its light atoms can be several times too low. The layer's copies are spectators, and whatever the equation names is added to them. Every structure has that same count, which stay whole on the slab but are arranged anew, and its energy is taken against the layer alone, as its own search arranged it, which needn't be the lowest way. What is added can squeeze the spectators into the rest of a small cell, which can cost more than on a wide face at this coverage. Only a metal atom that is added, bare or in a complex, may bond to spectators, and not if one of its ligands is their like. Any other bond to one counts as another species, and so as another step. Whether such a layer would form, or last at a process's temperature, isn't tested here. Each reactant and product is at its lowest found, in a cell of its own with the whole layer. But Mo(CH2CHCH2)4* was sought by landing the free molecule, so a lower form may lie behind a barrier. A path may pass through such a form, and the values still count from the given one.", "the_layer_alone_in_rev-vdW-DF2": {"copies_by_their_bonds": {"C to 1 Mo": 5, "C to 3 Mo": 4, "C to 2 Mo": 3, "C to 2 Mo; O to 1 Mo": 2, "C to 3 Mo; O to 1 Mo": 1, "C to 4 Mo; O to 2 Mo": 1}}, "search": "The learned potential PET-MAD began 32 scans, tried tops in 80 further arrangements of the spectators, and refined the lowest.", "known_errors": ["Against 15 barriers of small molecules on Ru, Rh, Ir and NiAl, derived from measurements (three are those of functionals that match molecular beams, one of them RPBE), the mean absolute error was 0.41 eV (46% of the mean size) in rev-vdW-DF2, 0.50 (55%) in r²SCAN+rVV10, 0.35 (39%) in optB88-vdW and 0.16 (18%) in RPBE. On average rev-vdW-DF2 put the 7 from the gas 0.56 eV (77%) too low, the 5 splittings on the surface 0.29 eV (31%) too low and the 3 recombinations 0.28 eV (22%) too high. In rev-vdW-DF2, 29 differences between them of over 0.2 eV (0.87 on average) were 58% off, and 86% had the right sign. So rev-vdW-DF2 missed our pass mark (0.2 eV and 25%, with differences under 50% off and 85% right in sign). RPBE met it. Trends between faces are barely tested. No measured case had a halogen, a precursor or a large ligand, or was on Mo or a silicide.", "In all 26 whole reactions that were checked against tabulated enthalpies (of metal halides, carbonyls and RuO₄), all four methods put the way from the gaseous precursor to the film too far uphill, by a mean 1.6 to 1.9 eV a molecule (47% to 57% of the mean size). Their spread doesn't show this error, and how it's shared among the steps is unknown.", "That check is of clean faces. Among spectators only two values were checked, water's binding among O on Ru and CO's barrier to burning among O on Rh (with 0.44 of a layer, against the measured 0.5), and the mean absolute error was 0.18 eV (20% of the mean size) in rev-vdW-DF2, 0.33 (37%) in r²SCAN+rVV10, 0.18 (21%) in optB88-vdW and 0.27 (30%) in RPBE. These are too few for a pass.", "A lower arrangement may exist. A fragment that is no step's reactant has seldom had such a start.", "Of 161 random states and tops on covered faces, a search twice as long from another seed found one lower by over 0.1 eV for 29 (18%), by 1.12 eV at most, and only a higher one for 25. It found one for 1 of the 2 that had none.", "In 14 random cases with no spin in the narrower cells, VASP's r²SCAN+rVV10 gave the saddles' heights over their two ends within 0.008 eV of this program's on average (1.0% of their mean size), and 0.04 eV at worst."], "outcome": "Its barrier is unknown, which doesn't show that the step is slow. DFT converged no saddle on the lowest proposed path, and gave no sound estimate of its top.", "run_times": ["a search for a fragment's layers with the learned potential PET-MAD (166 atoms): 9,360 s on 16 vCPUs (AMD EPYC).", "anneals by molecular dynamics, and relaxations with a learned potential, and not DFT (132 atoms): 78 s on one shared H100.", "relaxations with a learned potential, and not DFT (132 atoms): 2 s on one shared H100.", "rev-vdW-DF2 relaxation of a slab in our DFT code, 4 runs (132 atoms): 332 to 587 s each on 16 vCPUs (AMD EPYC, Intel Xeon).", "rev-vdW-DF2 single point on a slab in our DFT code, with a search for lower electronic states, 2 runs (132 atoms): 164 to 453 s each on 16 vCPUs (AMD EPYC, Intel Xeon).", "a search for a fragment's poses with the learned potential PET-MAD (133 atoms): 1,931 s on 16 vCPUs (AMD EPYC).", "a search for a step's saddles with the learned potential PET-MAD, 2 runs (133 to 165 atoms): 2,760 to 4,245 s each on 16 vCPUs (AMD EPYC, Intel Xeon).", "a search for a fragment's poses among spectators with the learned potential PET-MAD (165 atoms): 2,374 s on 16 vCPUs (Intel Xeon).", "rev-vdW-DF2 search for a saddle and its ends in our DFT code, with the learned potential PET-MAD choosing the steps (165 atoms): 17,369 s on 16 vCPUs (Intel Xeon).", "a run of our DFT code that needed more memory (132 atoms): 203 s on 16 vCPUs (AMD EPYC).", "rev-vdW-DF2 single point on a slab in our DFT code, with a search for lower electronic states (132 atoms): 1,333 s on 32 vCPUs (Intel Xeon).", "r²SCAN+rVV10 single point on a slab in our DFT code, with a search for lower electronic states (132 atoms): 353 s on 16 vCPUs (AMD EPYC).", "optB88-vdW single point on a slab in our DFT code, with a search for lower electronic states (132 atoms): 203 s on 16 vCPUs (Intel Xeon).", "RPBE single point on a slab in our DFT code, with a search for lower electronic states (132 atoms): 350 s on 16 vCPUs (Intel Xeon).", "rev-vdW-DF2 relaxation of a held top in our DFT code, with the learned potential PET-MAD choosing the steps (165 atoms): 728 s on 16 vCPUs (Intel Xeon)."]}